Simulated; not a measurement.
{"reaction": "[Al(H₂O)₆]³⁺ + CH₃O₃S⁻ ⇌ [Al(CH₃O₃S)(H₂O)₅]²⁺ + H₂O", "what": "Binding of CH₃O₃S⁻, to give Al(III) with 1 × methanesulfonate, at a net charge of +2", "ligand": {"name": "methanesulfonate", "as_a_neutral_molecule": "CH₄O₃S", "SMILES_without_its_movable_protons,_and_with_its_donors_numbered": "[O-:1]S(C)(=[O:2])=[O:3]"}, "about": "An equilibrium in water at 25 °C and infinite dilution, of the sort that decides what wet etches, cleans and polishes dissolve and keep in solution. A complex here has one central atom, and is given in its lowest form found, with whatever number of bound waters that has. Ions and ligands are crossed to fill series, so many of these species would really precipitate, polymerise or react further, or form too slowly to be seen, and none of that is considered.", "series": ["Binding of CH₃O₃S⁻, to give M(III) with 1 × methanesulfonate, at a net charge of +2", "Binding of L, with a charge of −1, to give Al(III) with 1 × L, at a net charge of +2", "Binding of CH₃O₃S⁻, to give Al(III) with n × methanesulfonate, at a net charge of +3 − n"], "method": {"solvent": "There are two models of the water, both inside a continuum. The fuller one gives each solute 12 explicit outer waters, beyond any that are bound to its centre. The other has no outer waters. The continuum has no hydrogen bonds, and hydrates small or highly charged ions too weakly, so without outer waters a reaction that neutralises charge is often too favourable by many powers of ten.", "structures": "The learned potential OrbMol-v2, with a cheap continuum and corrections from DFT, searched the number of bound waters, the donors, the protons' places, the shape and the conformation. The lowest forms were then relaxed in B3LYP-D4 by PySCF, in C-PCM water with SMD's radii, with def2-SVP on H to F, def2-TZVP on heavier atoms (less the main groups' f functions), and diffuse functions on N, chalcogens and halogens. They were ranked by their free energy in ωB97M-V, the main method, less 8 kJ/mol for each bound water, which is our estimate of its gain from outer waters. The lowest was given outer waters, as were any close second and any likely form with one or two more bound waters, which may last only among outer ones. The lowest of those was then taken, by that method and the potential's vibrations, or by DFT's own where those were in doubt. It's used in every method. The model with no outer waters uses the form from which that cluster was begun, which needn't be its own lowest. Except under its clusters, a species is described below as it is with no outer waters.", "outer_waters": "The learned potential searched about 250 arrangements of the outer waters on that form, and B3LYP-D4 relaxed the whole of the likeliest cluster in which the solute keeps its protons and ligands. Its vibrations are from one-sided differences of DFT's forces, less the potential's estimate of their anharmonic error. A solute X has the chemical potential of X(H₂O)₁₂, less that of (H₂O)₁₂ at a twelfth of the liquid's concentration. One minimum so stands for the liquid's many arrangements. Bound waters may come off as it relaxes, which leaves more than 12 outer ones, and those further ones are subtracted at water's own chemical potential. The solute's conformation isn't searched again among the waters, so it may keep an inner hydrogen bond that they would really open. A free ligand, or an ion with only water's ligands, usually has the mean of two or three independent searches. Any CCSD(T) value with outer waters is ωB97M-V's, plus what CCSD(T) changes in the reaction without them, in which each proton is for this counted as H₃O⁺ less H₂O. There is none if a species has another form among the waters.", "free_energies": "All methods share the terms for nuclear motion: a rigid rotor with B3LYP-D4's unscaled harmonic vibrations, from differences of its forces, with Grimme's free-rotor entropy for modes under about 100 cm⁻¹. Small imaginary wavenumbers, which waters' nearly free turns often give, count as real. The terms include the spin's multiplicity and the symmetry number, which for a complex and its clusters is that of its donors on the nearest ideal polyhedron, halved if it's chiral and its ligand isn't. A linear complex has the whole molecule's, if that is larger. Other forms, conformers and orbital degeneracy aren't counted. Solutes are at 1 mol/L, and water is the pure liquid.", "energies": "Final energies are single points by PySCF, in the def2-TZVPD basis with density fitting, in SMD's continuum of water at 25 °C, with SMD18's radii for Br and I and at least 2 Å for each metal. Elements past Kr have def2's scalar-relativistic core potentials, and there is no other relativity, no spin–orbit coupling and no counterpoise correction. The second continuum is C-PCM, with 1.2 times the van der Waals radii (1.32 Å for H, and at least 2.4 Å for metals) and no surface tensions. The values in a vacuum are on the same structures. There most ions with two or more negative charges don't bind their last electrons, which only the basis holds in. CCSD(T) is a composite estimate of its basis limit in a vacuum, with ωB97M-V's solvation energy added: Hartree–Fock in quadruple zeta, MP2's correlation extrapolated from triple and quadruple zeta (both by PySCF), and Psi4's DLPNO-CCSD(T) less its local MP2 in triple zeta, with its normal cut-offs, but for a tight one on pairs and looser ones on triples. The bases are jun-cc-pV(n+d)Z for H, B to F and Al to Cl, cc-pwCVnZ for the d block, and aug-cc-pwCVnZ less its highest diffuse shell for the heavier p block, with core potentials from Cu on. The d block's outer cores and the heavier p block's d shells are correlated, and other cores are frozen. On 14 small reactions of ours, the local approximation was 0.014 eV (0.6% of their mean size) from canonical CCSD(T) on average, and at most 0.04 eV (3%), and bound every complex a little too weakly.", "water": "With outer waters, a water molecule's chemical potential is the step from (H₂O)₁₂ to (H₂O)₁₃, by the means of about 16 searches of each. Without them, it's that of one molecule in the continuum, at 55.34 mol/L.", "properties": "Charges, spins and Wiberg's bond orders are of ωB97M-V's orbitals in SMD, in intrinsic atomic orbitals that are built on the free atoms' Hartree–Fock orbitals. The frontier levels are that calculation's too, where the lowest empty one is often a diffuse state, and the dipole is about the centre of mass.", "tests": "Of 464 species that were searched again with twice the starts, 13 came out over 14 kJ/mol lower with outer waters, which is 2.5 powers of ten in a constant, and 13 as much higher. The largest fall was 25 kJ/mol. Of 925 searches of outer waters on ions that had several, 1 ended over 25 kJ/mol above their middle one, or the lower of two. Such a stray is left out, but wouldn't be noticed in a complex with a ligand, which nearly always has only one. In 189 reactions with no outer waters, ωB97M-V/def2-QZVPPD was 2.9 kJ/mol from the main method on average (4.2% of their free energies' mean size). In 189 reactions with no outer waters, ωB97M-V by Psi4 was 0.9 kJ/mol from the main method on average (1.3% of their free energies' mean size).", "runs": "The runs below include those on rival forms, whose warnings needn't apply to the forms that are used."}, "results": [{"model": "with 12 outer waters", "equation": "[Al(H₂O)₆]³⁺ + CH₃O₃S⁻ ⇌ [Al(CH₃O₃S)(H₂O)₅]²⁺ + H₂O", "known_error": "Against 553 binding constants that were measured, or follow from measured constants, ωB97M-V's values with 12 outer waters were 2.5 powers of ten off on average (50% of their mean size), with a mean error of +1.8. The other methods' average misses were: PBE0-D3(BJ) 3.3, r²SCAN-D4 2.9, CCSD(T) 2.5 (on 131). Between like-charged cases that differ only in the ion or the ligand, the 2741 changes were off by 67% of their measured mean size, and 92% of the 1754 of a power of ten or more had the right sign. Within one oxidation state, the 2708 changes were off by 67% of their measured mean size, and 92% of the 1736 of a power of ten or more had the right sign. The check of ωB97M-V, whose marks were 2 powers of ten, 50% and 85%, was missed. For the 270 with a ligand that we class, like this one, as binding by one donor, the mean error was +0.3, with a standard deviation of 1.9. For the 51 with this case's charges, the mean error was +0.3, with a standard deviation of 2.1. For the 10 with this ion, the mean error was +3.8, with a standard deviation of 4.7. Too few have this ligand to give an error for those.", "scatter": "Independent searches of one solute's outer waters scatter by about 6 kJ/mol, which here is a standard deviation of about 1.3 in the value.", "log₁₀ K of binding": {"ωB97M-V": 1.0, "PBE0-D3(BJ)": 1.1, "r²SCAN-D4": 0.8, "CCSD(T)": 1.1}, "agreement": "The 4 methods agree in sign, and span 0.3, or 30% of ωB97M-V's value. They share the structures and the model of the water, whose errors aren't in that spread."}, {"model": "with no outer waters", "equation": "[Al(H₂O)₆]³⁺ + CH₃O₃S⁻ ⇌ [Al(CH₃O₃S)(H₂O)₅]²⁺ + H₂O", "known_error": "Against 553 binding constants that were measured, or follow from measured constants, ωB97M-V's values with no outer waters were 9.3 powers of ten off on average (185% of their mean size), with a mean error of +9.3. The other methods' average misses were: PBE0-D3(BJ) 10.0, r²SCAN-D4 10.1, LC-ωPBE-D3(BJ) 10.4, CCSD(T) 9.1 (on 188). Between like-charged cases that differ only in the ion or the ligand, the 2741 changes were off by 121% of their measured mean size, and 93% of the 1754 of a power of ten or more had the right sign. Within one oxidation state, the 2708 changes were off by 120% of their measured mean size, and 93% of the 1736 of a power of ten or more had the right sign. The check of ωB97M-V, whose marks were 2 powers of ten, 50% and 85%, was missed. For the 270 with a ligand that we class, like this one, as binding by one donor, the mean error was +6.9, with a standard deviation of 5.1. For the 51 with this case's charges, the mean error was +10.5, with a standard deviation of 5.4. For the 10 with this ion, the mean error was +20.4, with a standard deviation of 11.9. Too few have this ligand to give an error for those.", "log₁₀ K of binding": {"ωB97M-V": 4.8, "PBE0-D3(BJ)": 5.2, "r²SCAN-D4": 4.9, "LC-ωPBE-D3(BJ)": 5.1, "CCSD(T)": 4.8}, "agreement": "The 5 methods agree in sign, and span 0.4, or 8% of ωB97M-V's value. They share the structures and the model of the water, whose errors aren't in that spread.", "in_another_continuum": {"ωB97M-V in C-PCM": 10.9}}], "free_energy's_parts_kJ_per_mol": {"ωB97M-V energy in a vacuum": -1195.5, "ωB97M-V SMD solvation": 1154.2, "B3LYP-D4 nuclear motion, with spin and symmetry": 14.1, "total with no outer waters": -27.2, "ωB97M-V change to the model with outer waters": 21.2, "total with 12 outer waters": -6.0}, "species": [{"species": "[Al(H₂O)₆]³⁺", "spin": "singlet", "coordination_number": 6, "shape": "octahedral", "bonds_to_the_centre": [{"donor": "H₂O", "B3LYP-D4_lengths_Å": [1.901, 1.901, 1.902, 1.902, 1.902, 1.903], "ωB97M-V_bond_orders": [0.38, 0.38, 0.38, 0.38, 0.37, 0.38]}], "ωB97M-V_charges_e": {"Al": 1.6, "H₂O, on average": 0.23}, "most_positive_proton": {"on": "O", "ωB97M-V_charge_e": 0.462, "B3LYP-D4_bond_length_Å": 0.973}, "ωB97M-V_levels_eV": {"highest filled": -13.354, "lowest empty": 0.156}, "ωB97M-V_dipole_D": 2.11, "ωB97M-V_SMD_solvation_energy_kJ_per_mol": -1971.8, "CCSD_T1_diagnostic": 0.008, "B3LYP-D4_zero_point_energy_kJ_per_mol": 400.5, "B3LYP-D4_symmetric_stretch_of_the_bonds_to_the_centre_cm⁻¹": 475, "symmetry_number": 24, "searched": {"relaxations by the learned potential": 264, "constitutions ranked by DFT": 7, "forms that DFT began to relax": 2}, "its_clusters_with_outer_waters": [{"hydrogen_bonds_given_to_the_outer_waters": 12, "hydrogen_bonds_taken_from_them": 1, "ωB97M-V_charge_on_them_e": 1.05, "B3LYP-D4_bonds_to_the_centre_Å": {"H₂O": [1.897, 1.899, 1.904, 1.906, 1.91, 1.936]}, "ωB97M-V_chemical_potential_less_that_with_no_outer_waters_kJ_per_mol": -100.9}, {"hydrogen_bonds_given_to_the_outer_waters": 12, "hydrogen_bonds_taken_from_them": 1, "ωB97M-V_charge_on_them_e": 1.06, "B3LYP-D4_bonds_to_the_centre_Å": {"H₂O": [1.897, 1.903, 1.908, 1.912, 1.913, 1.917]}, "ωB97M-V_chemical_potential_less_that_with_no_outer_waters_kJ_per_mol": -102.1}, {"hydrogen_bonds_given_to_the_outer_waters": 12, "hydrogen_bonds_taken_from_them": 1, "ωB97M-V_charge_on_them_e": 1.04, "B3LYP-D4_bonds_to_the_centre_Å": {"H₂O": [1.903, 1.906, 1.907, 1.907, 1.916, 1.925]}, "ωB97M-V_chemical_potential_less_that_with_no_outer_waters_kJ_per_mol": -100.4}]}, {"species": "CH₃O₃S⁻", "spin": "singlet", "ωB97M-V_most_negative_donor's_charge_e": -1.08, "ωB97M-V_levels_eV": {"highest filled": -9.793, "lowest empty": 1.113}, "ωB97M-V_dipole_D": 5.96, "ωB97M-V_SMD_solvation_energy_kJ_per_mol": -288.1, "CCSD_T1_diagnostic": 0.0158, "B3LYP-D4_zero_point_energy_kJ_per_mol": 131.2, "symmetry_number": 3, "searched": {"relaxations by the learned potential": 132, "constitutions ranked by DFT": 1, "forms that DFT began to relax": 1}, "its_clusters_with_outer_waters": [{"hydrogen_bonds_given_to_the_outer_waters": 0, "hydrogen_bonds_taken_from_them": 5, "ωB97M-V_charge_on_them_e": -0.29, "ωB97M-V_chemical_potential_less_that_with_no_outer_waters_kJ_per_mol": 7.9}, {"hydrogen_bonds_given_to_the_outer_waters": 0, "hydrogen_bonds_taken_from_them": 7, "ωB97M-V_charge_on_them_e": -0.35, "ωB97M-V_chemical_potential_less_that_with_no_outer_waters_kJ_per_mol": 8.9}, {"hydrogen_bonds_given_to_the_outer_waters": 0, "hydrogen_bonds_taken_from_them": 5, "ωB97M-V_charge_on_them_e": -0.28, "ωB97M-V_chemical_potential_less_that_with_no_outer_waters_kJ_per_mol": 6.8}]}, {"species": "[Al(CH₃O₃S)(H₂O)₅]²⁺", "spin": "singlet", "coordination_number": 6, "shape": "octahedral", "opposite_each_other": ["H₂O and H₂O", "H₂O and H₂O", "H₂O and sulfuryl O of CH₃O₃S"], "bonds_to_the_centre": [{"donor": "sulfuryl O of CH₃O₃S", "B3LYP-D4_lengths_Å": [1.858], "ωB97M-V_bond_orders": [0.45]}, {"donor": "H₂O", "B3LYP-D4_lengths_Å": [1.897, 1.902, 1.919, 1.921, 1.924], "ωB97M-V_bond_orders": [0.38, 0.37, 0.37, 0.36, 0.36]}], "ωB97M-V_charges_e": {"Al": 1.53, "CH₃O₃S": -0.62, "H₂O, on average": 0.22}, "most_positive_proton": {"on": "O", "ωB97M-V_charge_e": 0.461, "B3LYP-D4_bond_length_Å": 0.973}, "ωB97M-V_levels_eV": {"highest filled": -11.218, "lowest empty": 0.271}, "ωB97M-V_dipole_D": 27.3, "ωB97M-V_SMD_solvation_energy_kJ_per_mol": -1074.9, "CCSD_T1_diagnostic": 0.0121, "B3LYP-D4_zero_point_energy_kJ_per_mol": 472.5, "symmetry_number": 4, "searched": {"relaxations by the learned potential": 176, "constitutions ranked by DFT": 9, "forms that DFT began to relax": 5}, "B3LYP-D4_harmonic_wavenumbers_cm⁻¹": "32 60 110 123 139 156 170 179 199 212 219 226 235 243 257 269 277 285 303 309 322 332 341 354 365 371 430 494 518 520 535 558 583 621 713 720 740 761 770 863 975 980 1013 1100 1232 1342 1397 1405 1586 1591 1593 1595 1614 3061 3179 3190 3326 3725 3729 3730 3734 3776 3797 3801 3802 3803", "B3LYP-D4_atoms_Å": "Al 0.000 0.000 0.000; O -0.345 -0.991 1.533; S -0.227 -0.808 3.031; C 1.377 -1.410 3.450; O -0.275 0.623 3.344; O -1.218 -1.621 3.699; H 1.497 -1.298 4.536; H 1.432 -2.467 3.159; H 2.122 -0.814 2.911; O 1.846 0.263 0.473; O -0.471 1.606 0.892; O 0.431 -1.632 -0.876; O 0.344 0.938 -1.638; O -1.823 -0.207 -0.569; H 2.557 -0.254 0.058; H 2.200 1.145 0.680; H -0.120 2.466 0.605; H -0.427 1.551 1.883; H 0.897 -1.649 -1.730; H 0.681 -2.427 -0.375; H 1.121 1.513 -1.740; H -0.379 1.316 -2.169; H -2.047 -0.790 -1.314; H -2.419 0.561 -0.606", "its_clusters_with_outer_waters": [{"hydrogen_bonds_given_to_the_outer_waters": 9, "hydrogen_bonds_taken_from_them": 2, "ωB97M-V_charge_on_them_e": 0.78, "B3LYP-D4_bonds_to_the_centre_Å": {"sulfuryl O of CH₃O₃S": [1.893], "H₂O": [1.889, 1.9, 1.907, 1.927, 1.934]}, "ωB97M-V_chemical_potential_less_that_with_no_outer_waters_kJ_per_mol": -81.1}], "the_first_cluster's_B3LYP-D4_atoms_Å": "Al 0.000 0.000 0.000; O 0.170 -0.823 1.696; S 0.230 -0.510 3.161; C 1.847 -1.000 3.664; O 0.096 0.929 3.385; O -0.743 -1.327 3.874; H 1.940 -0.800 4.740; H 1.962 -2.071 3.455; H 2.575 -0.409 3.093; O 1.842 0.564 0.030; O -0.519 1.627 0.832; O 0.586 -1.663 -0.727; O -0.246 0.729 -1.725; O -1.844 -0.577 -0.075; H 2.463 0.007 -0.517; H 2.017 1.494 -0.271; H -0.373 2.528 0.388; H -0.321 1.696 1.791; H 0.512 -1.773 -1.710; H 0.186 -2.487 -0.310; H 0.536 0.856 -2.328; H -0.920 1.443 -1.918; H -2.083 -1.022 -0.946; H -2.127 -1.211 0.649; O 1.965 1.014 -3.187; H 2.574 0.327 -2.819; H 2.034 0.971 -4.152; O 6.118 -0.333 -1.466; H 6.376 -0.011 -0.588; H 6.458 0.337 -2.081; O 3.439 -0.720 -1.692; H 3.298 -1.675 -1.780; H 4.419 -0.589 -1.611; O 2.282 2.928 -1.230; H 3.124 3.406 -1.186; H 2.283 2.443 -2.087; O -0.506 -3.756 0.443; H -0.901 -4.386 -0.178; H -1.266 -3.361 0.936; O -3.662 1.578 -0.224; H -3.082 0.796 -0.091; H -4.516 1.215 -0.504; O -4.995 -3.147 2.329; H -5.232 -3.956 1.848; H -5.662 -2.497 2.056; O -2.437 -2.344 1.803; H -2.023 -2.074 2.647; H -3.363 -2.626 2.003; O -0.177 3.866 -0.432; H -0.814 3.662 -1.150; H 0.712 3.675 -0.811; O -2.386 -1.769 -2.365; H -1.530 -1.795 -2.847; H -2.983 -1.256 -2.931; O 0.228 -1.854 -3.385; H 0.620 -1.059 -3.783; H 0.584 -2.603 -3.888; O -2.038 2.642 -2.101; H -2.440 2.761 -2.974; H -2.758 2.325 -1.494"}], "run_times": ["a search by a learned potential (OrbMol-v2, with a cheap continuum), with single points by B3LYP-D4 in C-PCM water in PySCF, 3 runs (3 to 22 atoms): 18 to 154 s each on 8 vCPUs (AMD EPYC, Intel Xeon).", "relaxation of the likeliest forms by B3LYP-D4 in C-PCM water, in PySCF, 2 runs (19 to 24 atoms): 181 to 657 s each on 8 vCPUs (AMD EPYC).", "a search by a learned potential (OrbMol-v2, with a cheap continuum), with single points and forces by B3LYP-D4 in C-PCM water in PySCF, 2 runs (22 to 24 atoms): 209 to 441 s each on 8 vCPUs (AMD EPYC).", "relaxation of the likeliest forms by B3LYP-D4 in C-PCM water, in PySCF, 2 runs (3 to 8 atoms): 17 to 27 s each on 4 vCPUs (AMD EPYC, Intel Xeon).", "vibrations by B3LYP-D4 in C-PCM water, in PySCF, 2 runs (3 to 8 atoms): 5 to 76 s each on 4 vCPUs (AMD EPYC, Intel Xeon).", "def2-TZVPD single points in PySCF, in four functionals in SMD water, and in ωB97M-V also in C-PCM and a vacuum, 8 runs (3 to 24 atoms): 11 to 970 s each on 4 vCPUs (AMD EPYC, Intel Xeon).", "vibrations by B3LYP-D4 in C-PCM water, in PySCF, 2 runs (19 to 24 atoms): 289 to 627 s each on 16 vCPUs (AMD EPYC).", "a search of outer waters by a learned potential (OrbMol-v2, with a cheap continuum), 7 runs (44 to 60 atoms): 752 to 1,985 s each on 32 vCPUs (AMD EPYC).", "relaxation with outer waters by B3LYP-D4 in C-PCM water, in PySCF, 7 runs (44 to 60 atoms): 494 to 1,426 s each on 16 vCPUs (AMD EPYC, Intel Xeon).", "vibrations with outer waters by B3LYP-D4 in C-PCM water, in PySCF, 12 runs (44 to 60 atoms): 1,268 to 2,334 s each on 32 vCPUs (AMD EPYC, Intel Xeon).", "def2-TZVPD single points in PySCF, in three functionals in SMD water, 6 runs (44 to 55 atoms): 560 to 2,255 s each on 16 vCPUs (AMD EPYC).", "def2-TZVPD single points in PySCF, in three functionals in SMD water (60 atoms): 986 s on 32 vCPUs (Intel Xeon)."]}